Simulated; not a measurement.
{"formula": "K2PuBr4Cl2", "space_group": "C2/m", "property": "refractive index and optical absorption", "method": {"name": "r²SCAN+rVV10 by independent particles, moved to HSE06's gap, without excitons, local fields, phonons or spin–orbit coupling", "program": "dft", "known_error": "We have no test on magnets, and in our tests on 54 other crystals with direct gaps over 1.2 eV, it missed the refractive index measured below the gap by 3% on average."}, "notes": ["Spin–orbit coupling, which is left out, splits a partly filled f shell, and may change the gap and this spectrum markedly.", "The onsets share the error of HSE06's gap. We have no test on such magnets, and in our tests on four magnetic dioxides of actinides HSE06 missed the measured gap by 0.3 eV on average.", "Coordinates of k are in the reciprocal axes of the conventional cell.", "The remaining notes are on the crystal's structure and ground state.", "A partly filled 5f shell has several states in r²SCAN, and a calculation can end in one that is up to 0.1 eV per atom above the lowest, with another gap and another ranking of the magnetic orders.", "r²SCAN puts the filled 5f levels of plutonium too high and the empty ones too low, so the real gap may be much wider than r²SCAN's, as it was by 1.5 to 2 eV in our tests of three dioxides.", "r²SCAN+rVV10 can choose the wrong magnetic order, or give one to a crystal that really has none."], "caution": "Some of these results are doubtful; see the notes after them.", "values": {"refractive_index_at_long_wavelengths": 1.83, "electronic_permittivity": 3.37, "refractive_index_at_589_nm": 1.92, "refractive_index_at_589_nm_by_polarisation": {"nearly perpendicular to the bc plane": 1.85, "along b": 1.91, "at 3° from c": 1.98}, "birefringence_at_long_wavelengths": 0.078, "birefringence_at_589_nm": 0.126, "abbe_number": null, "onset_of_direct_absorption_at_1_per_μm_eV": 2.37, "onset_above_band_gap_eV": 0.12, "onset_of_direct_absorption_at_10_per_μm_eV": 3.62, "direct_absorption_at_589_nm_per_μm": 0, "efficiency_of_an_ideal_solar_cell_0.5_μm_thick_by_direct_absorption_percent": 11.5}, "structure": {"cell": {"a": 12.781, "b": 7.463, "c": 7.708, "beta": 128.03}, "sites": [["K", "4i", 0.2474, 0, 0.759], ["Pu", "2a", 0, 0, 0], ["Br", "8j", 0.0436, 0.2548, 0.2962], ["Cl", "4i", 0.2471, 0, 0.1623]], "relaxed_in": "r²SCAN+rVV10", "starting_structure": "a calculated one from the Alexandria database"}, "ground_state": {"method": "r²SCAN+rVV10", "program": "dft", "energy_above_hull_meV_per_atom": 13, "magnetic_order": "ferromagnetic", "kind_of_order_is_decided_in_this_method": false}, "notes_on_the_results": {"notes": ["Every transition is moved up by 1.25 eV, which makes the least direct gap 2.37 eV, as in HSE06. The band gap in HSE06 is 2.25 eV, and without phonons nothing is absorbed between the two.", "The transition across r²SCAN+rVV10's least direct gap, at the zone-boundary point k = (0.5, 0.5, 0), is forbidden or nearly so: its Kane energy 2|p|²/m is under 0.01 eV. No transition at that point up to 3.0 eV higher has a mean Kane energy of 1 eV.", "Some polarisation reaches 1 per μm at 2.37 eV, and each has done so by 2.69 eV. But they don't all reach it at once until 2.93 eV.", "Up to 9 eV, the mean ε₂, smoothed by 0.1 eV, has peaks of 0.99 at 3.7 eV, 1.4 at 4.7 eV, 2.3 at 6.5 eV and 2.7 at 7.8 eV.", "The mean index rises by 0.0416 from 656 to 486 nm, for an Abbe number of 22.0, which doesn't count, since the crystal absorbs at or near those wavelengths.", "Sunlight (AM1.5G) offers 9.7 mA/cm² above the band gap of 2.25 eV, of which a film 500 nm thick on a mirror, with no reflection at its front, absorbs 6.4 by direct transitions. With only the radiative loss of a perfect absorber with that gap, a film's efficiency would be 11.5%. That is as uncertain as the absorption near the edge.", "The shift exceeds the gap that it corrects, so the strength of the absorption near the edge is uncertain. Where that absorption is strong, the index is uncertain too, even at long wavelengths. In a magnet one shift for all transitions is crude, and those within an ion's own shell, which colour many such crystals, are missing. With Pu, spin–orbit coupling could lower the edge by anything from almost nothing to about 1.2 eV, and no value from this spectrum is corrected for that. If p, d or f levels of Pu form a band edge, spin–orbit coupling mixes them, which can brighten a weak or forbidden transition, though not one that parity forbids, and can shrink the spread between polarisations. r²SCAN+rVV10 misplaces the f levels of Pu, so the transitions from or to them are unreliable.", "The remaining notes are on the crystal's structure and ground state.", "The ground state's moments on plutonium are the spins alone, without the orbital moments that spin–orbit coupling brings. The real moments on plutonium, and their order, may be quite different, or they may vanish.", "The magnetic order is undecided, since the lowest states are too close to rank with confidence. The spins lie 7.3 Å or more apart and hardly couple, so they would be paramagnetic at all but the lowest temperatures.", "The gap depends on the order: in r²SCAN+rVV10 and on the same k-points, another state, with opposed spins and no net moment, has a gap that is 0.11 eV wider."]}, "run_times": {"this_property": ["HSE06 single point with band energies, 2 runs (9 atoms, 3×3×3 k-mesh, bands at 9 k-points, spin-polarised): 5.8 to 9.0 min each on 16 vCPUs (Intel Xeon).", "PBEsol+U single point, 2 runs (9 atoms, 2×2×2 k-mesh, spin-polarised): 7 s each on 4 vCPUs (AMD EPYC).", "PBEsol+U search for the lowest filling of the orbitals (9 atoms, 2×2×2 k-mesh, spin-polarised, light settings): 62 s on 4 vCPUs (AMD EPYC).", "r²SCAN+rVV10 single point with independent-particle optics, 2 runs (9 atoms, 128 k-points, spin-polarised): 50 s (1 k-point for the optics, 28 empty bands) and 4.4 min (63 empty bands, k·p interpolation between the k-points) on 16 vCPUs (Intel Xeon).", "Together these used 5.4 vCPU-hours."]}}